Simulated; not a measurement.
{"formula": "SrSbO2Te", "space_group": "Cmcm", "property": "Bader charges", "method": {"name": "r²SCAN, with Bader's analysis of the density", "program": "our DFT code", "known_error": "In our tests on over 100 crystals, our DFT code's and VASP's mean charges of an element differed by 0.01 e in the median, and by about 0.3 e at most, in perchlorates, where our DFT code's match a calculation with all the electrons."}, "notes": ["A Bader charge is not an oxidation state: in a salt it's usually smaller, and in an alloy it also counts how the atoms share the space.", "Our own script averages the atoms' charges, and gives any maximum of the density on a bond between two like atoms of a non-metal or metalloid to those atoms.", "The values leave out spin–orbit coupling.", "The remaining notes are on the crystal's structure and ground state.", "Where the moments lie on non-metals, the gap in r²SCAN can be far narrower than a hybrid functional's.", "With spin–orbit coupling a gap in r²SCAN is usually too narrow, so it needn't be nearer the real one than the gap without.", "r²SCAN can choose the wrong magnetic order, or give one to a crystal that really has none."], "caution": "The crystal's structure or ground state is in some doubt; see the notes after the results.", "values": {"mean_charges_e": {"Sr": 1.59, "Sb": 1.84, "O": -1.36, "Te": -0.72}, "mean_basin_volumes_Å3": {"Sr": 18.4, "Sb": 20.5, "O": 14.4, "Te": 46.4}}, "structure": {"cell": {"a": 5.575, "b": 15.137, "c": 5.409}, "sites": [["Sr", "4c", 0, 0.0962, 0.25], ["Sb", "4c", 0, 0.4367, 0.25], ["O", "8e", 0.2727, 0, 0], ["Te", "4c", 0, 0.7508, 0.25]], "relaxed_in": "r²SCAN", "starting_structure": "a calculated one from the Alexandria database"}, "ground_state": {"method": "r²SCAN", "program": "our DFT code", "energy_above_hull_meV_per_atom": 86, "magnetic_order": "antiferromagnetic"}, "notes_on_the_results": {"notes": ["The remaining notes are on the crystal's structure and ground state.", "In its magnetic order, a distortion strains the crystal by up to 0.2% and shifts atoms by up to 0.08 Å, which is averaged out in the structure that is given.", "The moments vanish in a run with spin–orbit coupling, so the magnetic order that is given may exist only without it."]}, "run_times": {"this_property": ["Our DFT code, r²SCAN single point with Bader charges (20 atoms, 240 k-points, spin-polarised): 1.9 min on 16 vCPUs (AMD EPYC)."]}}